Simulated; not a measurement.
{"material": "amorphous Mg₁O₀.₈₆N₀.₁ on monolayer WS₂", "family": "amorphous insulators on monolayer channels", "design": {"channel": "WS2", "host": "Mg", "guest": null, "share": 0.2, "nitrogen": 0.1}, "what": "one periodic stack of amorphous Mg₁O₀.₈₆N₀.₁ and monolayer WS₂, with two interfaces", "formula": "Mg76W12H8N8O68S24", "method": "A stack is periodic, with one perfect trigonal prismatic sheet of 12 formula units between the two faces of a film of the insulator. The film was melted and quenched alone by the learned potential PET-MAD, with every mass set to 25 u, and four hydrogens on each face, which extra anions balance (two H₂O in an oxide). Restraints kept it within 21 Å, the anions apart, and each hydrogen on an anion near its face. That potential, with D3's dispersion, laid the sheet on the film and set the stack's height. Then r²SCAN+rVV10 relaxed its atoms for up to about eight steps at Γ, and r²SCAN at one other k-point lined up the sheet and the film's middle by the potentials at their atoms. The insulator's edges are medians over 6 cells of the glass alone, which PET-MAD quenched and r²SCAN relaxed. They are from PBE0 with 1/ε∞ of exact exchange, in one snapshot of PET-MAD's zero-point and 300 K vibrations. The sheet is cut from the 2H crystal, as r²SCAN+rVV10 relaxes that. Its edges are the free sheet's in HSE06, each moved as spin–orbit coupling moves r²SCAN's. The code is our DFT code, but for the crystal, the spin–orbit shifts and the glass's ε∞, which are VASP's.", "check_against_measurements": {"summary": "This method failed its check, against 20 barriers for holes by photoemission on MoS₂ and WS₂ of one or more layers. A change of insulator was 1.31 eV off (root mean square), where 0.5 was allowed and predicting no change gives 1.28. The values were 1.0 eV off, and the worst, one each of TiO₂ and ZnO, 2.5 eV. Three changes of channel on silica were 0.95 eV off, against 0.57. Six conduction edges by internal photoemission were from 0.4 eV too low to 1.4 eV too high. These figures are from before hydrogen was tethered to the anions in the melt. The channel's gap, which the barrier for electrons subtracts, is unchecked, as are the density, the permittivity and the bonds.", "properties": {}}, "caveats": ["The barriers rest on the dipoles of the film's faces, which the potential and the assumed amount of hydrogen set, and the standard errors leave that out. The potential feels no long-range field, and nothing keeps a film unpolarised. So a stack's barriers are for the film's middle, between faces whose own can differ by 2 eV. An insulator that is grown on a sheet may meet it quite differently, and its screening of the sheet's gap isn't included.", "A stack has a gap if r²SCAN gives it over 0.3 eV at its one k-point. The others are averaged in, and the mean is unsound if they are the majority.", "By our own rule, a cell is partly crystallised if its cations' strongest Bragg peak is over half a perfect crystal's. Glassy ones have 0.15 to 0.4 of it, and some lie between.", "The hybrid's gaps of these glasses can miss those of real films by about 2 eV either way. Silica's is 9.9 eV against a measured 8.9 (Afanas'ev and Stesmans, 2000).", "The quick quench leaves defects in some films, such as molecules of water, or silicon with under four anions."], "this_stack": {"electron_barrier_ev": 2.062, "hole_barrier_ev": 0.034, "r2scan_gap_at_one_k_point_ev": 0.375}, "mean_of_all_stacks": {"electron_barrier_ev": 2.098, "hole_barrier_ev": -0.003, "percent_with_a_gap": 56.25}, "partly_crystallised": false, "strongest_bragg_peak_of_the_cations": 0.262, "closest_pair_across_without_hydrogen": {"atoms": "S–Mg", "angstrom": 2.7}, "hydrogens_on_no_anion": 0, "oxygens_with_two_or_more_hydrogens": 0, "quench_ps": 15.0, "structure_from_learned_potential": {"lattice_angstrom": [[10.97, 0.0, 0.0], [-5.485, 9.5, 0.0], [0.0, 0.0, 25.78]], "sites_fractional": [["W", 0.1604, 0.6829, 0.0621], ["S", 0.8247, 0.3457, 0.0029], ["S", 0.8254, 0.3499, 0.123], ["W", 0.3255, 0.015, 0.0631], ["S", 0.9927, 0.682, 0.001], ["S", 0.9922, 0.6864, 0.1202], ["W", 0.1606, 0.1823, 0.0633], ["S", 0.8249, 0.8506, 0.0008], ["S", 0.8255, 0.8492, 0.1229], ["W", 0.3271, 0.5156, 0.063], ["S", 0.9945, 0.184, 0.0041], ["S", 0.9928, 0.1829, 0.1237], ["W", 0.4932, 0.8498, 0.0636], ["S", 0.1594, 0.5148, 0.0027], ["S", 0.1614, 0.5168, 0.1227], ["W", 0.4924, 0.3488, 0.0628], ["S", 0.1611, 0.0175, 0.0015], ["S", 0.1576, 0.0136, 0.1233], ["W", 0.6601, 0.6822, 0.0622], ["S", 0.3259, 0.3497, 0.0022], ["S", 0.3262, 0.3492, 0.1237], ["W", 0.8252, 0.0155, 0.0632], ["S", 0.4933, 0.6837, 0.0029], ["S", 0.4939, 0.6821, 0.1235], ["W", 0.6577, 0.1807, 0.0636], ["S", 0.3272, 0.8491, 0.0022], ["S", 0.3249, 0.848, 0.1239], ["W", 0.8247, 0.5152, 0.0617], ["S", 0.4923, 0.1815, 0.0027], ["S", 0.4915, 0.1824, 0.124], ["W", 0.9921, 0.8513, 0.061], ["S", 0.6582, 0.5141, 0.0014], ["S", 0.6601, 0.516, 0.123], ["W", 0.9929, 0.3496, 0.0633], ["S", 0.6594, 0.0161, 0.0026], ["S", 0.6598, 0.016, 0.1244], ["O", 0.2903, 0.2743, 0.6236], ["Mg", 0.5423, 0.845, 0.4682], ["Mg", 0.2234, 0.6263, 0.5818], ["O", 0.1989, 0.8808, 0.2646], ["Mg", 0.1075, 0.53, 0.3548], ["Mg", 0.4313, 0.6368, 0.2861], ["O", 0.0722, 0.3836, 0.3017], ["O", 0.0996, 0.521, 0.5251], ["O", 0.0256, 0.3416, 0.6133], ["O", 0.5534, 0.005, 0.7738], ["O", 0.6139, 0.8131, 0.3986], ["O", 0.5803, 0.2777, 0.7718], ["Mg", 0.7159, 0.361, 0.7128], ["Mg", 0.926, 0.1836, 0.3085], ["Mg", 0.9438, 0.6084, 0.8702], ["Mg", 0.0827, 0.8276, 0.5559], ["O", 0.1006, 0.4115, 0.4139], ["O", 0.3119, 0.2062, 0.7232], ["Mg", 0.5617, 0.0133, 0.7003], ["Mg", 0.9118, 0.6432, 0.7638], ["O", 0.7022, 0.8168, 0.7544], ["O", 0.482, 0.0298, 0.301], ["Mg", 0.1906, 0.9965, 0.703], ["Mg", 0.5757, 0.3429, 0.5469], ["O", 0.984, 0.0803, 0.6804], ["Mg", 0.7119, 0.8071, 0.2457], ["O", 0.2797, 0.7125, 0.3275], ["Mg", 0.8373, 0.8992, 0.8621], ["Mg", 0.9141, 0.4265, 0.2771], ["O", 0.5891, 0.3889, 0.6602], ["Mg", 0.9497, 0.9083, 0.6369], ["O", 0.8719, 0.2586, 0.8101], ["O", 0.3833, 0.6264, 0.4655], ["Mg", 0.3223, 0.5033, 0.767], ["N", 0.0238, 0.5672, 0.2196], ["O", 0.9218, 0.6751, 0.5975], ["O", 0.7625, 0.0713, 0.5911], ["Mg", 0.6376, 0.8678, 0.6059], ["O", 0.1954, 0.675, 0.6527], ["O", 0.9033, 0.8139, 0.3592], ["Mg", 0.1556, 0.111, 0.3744], ["Mg", 0.0639, 0.8966, 0.8114], ["O", 0.5899, 0.5253, 0.5614], ["O", 0.455, 0.5458, 0.6979], ["O", 0.3851, 0.0221, 0.6915], ["Mg", 0.6691, 0.6798, 0.7013], ["Mg", 0.6525, 0.0196, 0.2741], ["Mg", 0.2378, 0.6899, 0.4817], ["Mg", 0.0604, 0.474, 0.67], ["Mg", 0.7681, 0.7239, 0.5666], ["Mg", 0.2469, 0.7737, 0.7901], ["Mg", 0.3712, 0.0875, 0.8761], ["O", 0.7354, 0.7779, 0.6367], ["Mg", 0.411, 0.0872, 0.7655], ["O", 0.4913, 0.8627, 0.6483], ["Mg", 0.4396, 0.0107, 0.3782], ["Mg", 0.0308, 0.7118, 0.6643], ["N", 0.2059, 0.9952, 0.4995], ["N", 0.0703, 0.6688, 0.4287], ["O", 0.4585, 0.2752, 0.3151], ["Mg", 0.3068, 0.0782, 0.296], ["O", 0.5902, 0.032, 0.5], ["O", 0.9725, 0.1135, 0.3716], ["O", 0.2397, 0.9809, 0.3699], ["Mg", 0.8256, 0.9264, 0.3969], ["O", 0.5985, 0.1978, 0.3898], ["O", 0.4502, 0.1343, 0.5844], ["Mg", 0.147, 0.5314, 0.8697], ["Mg", 0.3747, 0.679, 0.6843], ["Mg", 0.0314, 0.421, 0.7787], ["Mg", 0.3997, 0.7212, 0.3873], ["N", 0.625, 0.2284, 0.8771], ["O", 0.9456, 0.91, 0.5596], ["Mg", 0.8368, 0.2805, 0.8879], ["O", 0.3611, 0.4508, 0.2488], ["O", 0.1697, 0.3882, 0.8265], ["O", 0.6259, 0.7926, 0.8537], ["O", 0.8811, 0.1083, 0.8936], ["O", 0.1559, 0.1338, 0.2982], ["O", 0.3765, 0.8617, 0.4332], ["Mg", 0.9026, 0.9457, 0.7414], ["Mg", 0.8097, 0.6393, 0.3004], ["O", 0.9814, 0.0215, 0.8094], ["O", 0.523, 0.8188, 0.2508], ["O", 0.3752, 0.2625, 0.8819], ["Mg", 0.6583, 0.2097, 0.4614], ["O", 0.367, 0.7015, 0.7616], ["O", 0.6209, 0.6383, 0.2912], ["Mg", 0.1917, 0.3516, 0.5775], ["Mg", 0.5554, 0.8359, 0.7883], ["O", 0.6819, 0.5232, 0.3847], ["O", 0.4774, 0.4804, 0.808], ["O", 0.817, 0.9923, 0.2778], ["Mg", 0.401, 0.0016, 0.5187], ["Mg", 0.3612, 0.8484, 0.2682], ["O", 0.1631, 0.9426, 0.6248], ["O", 0.7482, 0.3509, 0.5712], ["Mg", 0.4637, 0.4736, 0.627], ["O", 0.3359, 0.5783, 0.8951], ["Mg", 0.6476, 0.1621, 0.6012], ["O", 0.859, 0.2833, 0.4782], ["Mg", 0.7807, 0.4926, 0.623], ["Mg", 0.3279, 0.8942, 0.6281], ["O", 0.9737, 0.4696, 0.9069], ["O", 0.9048, 0.5067, 0.6879], ["Mg", 0.2894, 0.4463, 0.4226], ["O", 0.3852, 0.541, 0.3559], ["Mg", 0.0417, 0.7636, 0.2202], ["Mg", 0.5043, 0.4036, 0.7378], ["O", 0.3049, 0.2787, 0.4103], ["O", 0.515, 0.2699, 0.4783], ["O", 0.777, 0.2251, 0.2884], ["Mg", 0.4197, 0.2024, 0.6566], ["Mg", 0.1879, 0.8787, 0.437], ["Mg", 0.5301, 0.4376, 0.2725], ["O", 0.2807, 0.8104, 0.5513], ["O", 0.3483, 0.5484, 0.589], ["Mg", 0.3138, 0.2016, 0.4761], ["O", 0.1855, 0.2282, 0.5231], ["O", 0.7146, 0.4438, 0.2601], ["N", 0.0062, 0.8315, 0.7221], ["O", 0.7176, 0.1933, 0.6764], ["Mg", 0.0349, 0.0325, 0.5036], ["O", 0.1442, 0.406, 0.7201], ["Mg", 0.8802, 0.1677, 0.65], ["Mg", 0.176, 0.2543, 0.6903], ["Mg", 0.6769, 0.6583, 0.8062], ["Mg", 0.618, 0.2369, 0.3143], ["O", 0.6324, 0.8056, 0.5318], ["O", 0.9585, 0.5885, 0.3272], ["Mg", 0.7619, 0.0242, 0.5202], ["N", 0.0601, 0.6038, 0.8071], ["Mg", 0.6712, 0.1778, 0.807], ["O", 0.8828, 0.0274, 0.4652], ["Mg", 0.4796, 0.6082, 0.5297], ["O", 0.8899, 0.7873, 0.2457], ["Mg", 0.9234, 0.3595, 0.5519], ["Mg", 0.9695, 0.9521, 0.294], ["O", 0.7105, 0.5563, 0.7457], ["Mg", 0.6004, 0.6388, 0.3685], ["Mg", 0.2398, 0.1115, 0.5754], ["Mg", 0.0005, 0.4755, 0.4587], ["Mg", 0.134, 0.7832, 0.3349], ["Mg", 0.8878, 0.6354, 0.3954], ["Mg", 0.5176, 0.3283, 0.3957], ["N", 0.2691, 0.9573, 0.8177], ["Mg", 0.0055, 0.1954, 0.8308], ["Mg", 0.9622, 0.2157, 0.4326], ["Mg", 0.3349, 0.4072, 0.8663], ["Mg", 0.2278, 0.342, 0.3066], ["Mg", 0.5486, 0.3496, 0.841], ["N", 0.8701, 0.7309, 0.8428], ["H", 0.7326, 0.4452, 0.2235], ["H", 0.3233, 0.4272, 0.2141], ["H", 0.9912, 0.5172, 0.1851], ["H", 0.1171, 0.5698, 0.2246], ["H", 0.9181, 0.115, 0.9281], ["H", 0.6101, 0.2319, 0.916], ["H", 0.5548, 0.7441, 0.8797], ["H", 0.3718, 0.6182, 0.9286]]}, "structure_after_r2scan": {"lattice_angstrom": [[10.97, 0.0, 0.0], [-5.485, 9.5, 0.0], [0.0, 0.0, 25.78]], "sites_fractional": [["W", 0.1694, 0.7136, 0.0614], ["S", 0.8332, 0.377, 0.0017], ["S", 0.8328, 0.3796, 0.123], ["W", 0.3339, 0.0455, 0.0623], ["S", 0.0013, 0.7126, 0.9998], ["S", 0.0018, 0.716, 0.1207], ["W", 0.1695, 0.2134, 0.0623], ["S", 0.8351, 0.8813, 0.9998], ["S", 0.8352, 0.8796, 0.1226], ["W", 0.3364, 0.5465, 0.0613], ["S", 0.0034, 0.2161, 0.0029], ["S", 0.0022, 0.2139, 0.1234], ["W", 0.5026, 0.8806, 0.0625], ["S", 0.1673, 0.5456, 0.001], ["S", 0.1734, 0.5486, 0.1219], ["W", 0.5024, 0.3801, 0.0619], ["S", 0.1697, 0.0482, 0.0003], ["S", 0.167, 0.0455, 0.1229], ["W", 0.6702, 0.7137, 0.0611], ["S", 0.3357, 0.3792, 0.0007], ["S", 0.3358, 0.3803, 0.1225], ["W", 0.8345, 0.0462, 0.0625], ["S", 0.5036, 0.7156, 0.0012], ["S", 0.5034, 0.7126, 0.1225], ["W", 0.6669, 0.2124, 0.0633], ["S", 0.3366, 0.8808, 0.0008], ["S", 0.3347, 0.8789, 0.1233], ["W", 0.8338, 0.5456, 0.0612], ["S", 0.5011, 0.2122, 0.0018], ["S", 0.4995, 0.2127, 0.1237], ["W", 0.0015, 0.8814, 0.0606], ["S", 0.6682, 0.5458, 0.9999], ["S", 0.6691, 0.5475, 0.1227], ["W", 0.0019, 0.3819, 0.0627], ["S", 0.6683, 0.0476, 0.0016], ["S", 0.6683, 0.0458, 0.124], ["O", 0.2887, 0.2644, 0.6241], ["Mg", 0.538, 0.8367, 0.4683], ["Mg", 0.222, 0.6175, 0.5814], ["O", 0.1949, 0.8771, 0.2643], ["Mg", 0.1025, 0.5245, 0.3534], ["Mg", 0.4223, 0.6331, 0.2864], ["O", 0.0668, 0.3805, 0.2997], ["O", 0.0958, 0.5169, 0.5246], ["O", 0.0227, 0.3325, 0.6128], ["O", 0.5507, 0.9942, 0.7739], ["O", 0.6087, 0.8075, 0.3976], ["O", 0.5779, 0.267, 0.7732], ["Mg", 0.7141, 0.3506, 0.7136], ["Mg", 0.9209, 0.1814, 0.3068], ["Mg", 0.9437, 0.6008, 0.8705], ["Mg", 0.0795, 0.8186, 0.5554], ["O", 0.0967, 0.4052, 0.4124], ["O", 0.3105, 0.1977, 0.7242], ["Mg", 0.5588, 0.0042, 0.7003], ["Mg", 0.9154, 0.6268, 0.7596], ["O", 0.7028, 0.8056, 0.7561], ["O", 0.4784, 0.0249, 0.3001], ["Mg", 0.188, 0.9884, 0.7023], ["Mg", 0.5757, 0.3362, 0.5463], ["O", 0.9837, 0.0714, 0.6805], ["Mg", 0.7044, 0.8019, 0.247], ["O", 0.2784, 0.7067, 0.3257], ["Mg", 0.8363, 0.8961, 0.863], ["Mg", 0.9073, 0.4235, 0.2753], ["O", 0.5886, 0.3818, 0.6619], ["Mg", 0.9468, 0.9011, 0.6358], ["O", 0.8721, 0.2506, 0.8102], ["O", 0.38, 0.6189, 0.4656], ["Mg", 0.3232, 0.4944, 0.7679], ["N", 0.0242, 0.5643, 0.2176], ["O", 0.9194, 0.6663, 0.5978], ["O", 0.758, 0.06, 0.5917], ["Mg", 0.6342, 0.8569, 0.607], ["O", 0.1933, 0.6652, 0.6526], ["O", 0.8968, 0.809, 0.3575], ["Mg", 0.1503, 0.1048, 0.3741], ["Mg", 0.0626, 0.8861, 0.8124], ["O", 0.5878, 0.5167, 0.5622], ["O", 0.4534, 0.5354, 0.6994], ["O", 0.3831, 0.0139, 0.6914], ["Mg", 0.6684, 0.6685, 0.7027], ["Mg", 0.6474, 0.0162, 0.2726], ["Mg", 0.2352, 0.6849, 0.4819], ["Mg", 0.0578, 0.4648, 0.6696], ["Mg", 0.765, 0.7141, 0.5668], ["Mg", 0.2464, 0.7661, 0.7915], ["Mg", 0.3765, 0.0821, 0.8775], ["O", 0.7336, 0.7681, 0.6377], ["Mg", 0.4072, 0.0779, 0.7658], ["O", 0.4886, 0.8513, 0.6497], ["Mg", 0.4371, 0.0046, 0.3776], ["Mg", 0.0329, 0.7076, 0.6632], ["N", 0.206, 0.9887, 0.5002], ["N", 0.0679, 0.6646, 0.427], ["O", 0.4556, 0.2703, 0.3147], ["Mg", 0.3029, 0.0751, 0.2956], ["O", 0.589, 0.0244, 0.4993], ["O", 0.9659, 0.1087, 0.3699], ["O", 0.2374, 0.9766, 0.3694], ["Mg", 0.8204, 0.921, 0.3963], ["O", 0.5958, 0.1913, 0.389], ["O", 0.4493, 0.1271, 0.5846], ["Mg", 0.1466, 0.5218, 0.8698], ["Mg", 0.3708, 0.668, 0.6853], ["Mg", 0.0313, 0.4138, 0.7782], ["Mg", 0.3933, 0.7134, 0.3878], ["N", 0.6253, 0.2156, 0.8781], ["O", 0.9417, 0.9005, 0.559], ["Mg", 0.8384, 0.2715, 0.887], ["O", 0.3548, 0.4464, 0.2496], ["O", 0.1704, 0.3791, 0.8272], ["O", 0.6258, 0.7891, 0.855], ["O", 0.8863, 0.1039, 0.8943], ["O", 0.1521, 0.1299, 0.2978], ["O", 0.3727, 0.8549, 0.4326], ["Mg", 0.9023, 0.9348, 0.7413], ["Mg", 0.8018, 0.6365, 0.3014], ["O", 0.9795, 0.011, 0.8094], ["O", 0.5173, 0.8145, 0.2484], ["O", 0.3829, 0.259, 0.8873], ["Mg", 0.6561, 0.2018, 0.4606], ["O", 0.3644, 0.6912, 0.763], ["O", 0.6127, 0.6347, 0.2915], ["Mg", 0.1904, 0.3414, 0.5786], ["Mg", 0.5543, 0.8257, 0.7887], ["O", 0.6789, 0.5186, 0.382], ["O", 0.478, 0.4713, 0.8098], ["O", 0.812, 0.9899, 0.2757], ["Mg", 0.3998, 0.9937, 0.5191], ["Mg", 0.3566, 0.8449, 0.2676], ["O", 0.1594, 0.9306, 0.6248], ["O", 0.7466, 0.3432, 0.572], ["Mg", 0.4621, 0.4651, 0.628], ["O", 0.3316, 0.565, 0.8976], ["Mg", 0.6467, 0.1547, 0.6016], ["O", 0.8567, 0.2791, 0.4774], ["Mg", 0.7787, 0.4849, 0.6238], ["Mg", 0.3266, 0.8842, 0.6283], ["O", 0.9737, 0.4612, 0.909], ["O", 0.9049, 0.5003, 0.6899], ["Mg", 0.2843, 0.4383, 0.4236], ["O", 0.378, 0.5328, 0.3561], ["Mg", 0.0326, 0.7533, 0.2244], ["Mg", 0.5034, 0.3939, 0.7393], ["O", 0.3007, 0.2713, 0.41], ["O", 0.5147, 0.2664, 0.4774], ["O", 0.7714, 0.222, 0.2852], ["Mg", 0.4194, 0.1955, 0.6571], ["Mg", 0.1872, 0.8747, 0.4368], ["Mg", 0.5242, 0.4341, 0.2735], ["O", 0.2825, 0.803, 0.5515], ["O", 0.3458, 0.5386, 0.5895], ["Mg", 0.3122, 0.1956, 0.476], ["O", 0.1832, 0.2224, 0.5226], ["O", 0.7096, 0.4444, 0.2588], ["N", 0.007, 0.8213, 0.724], ["O", 0.7159, 0.1847, 0.677], ["Mg", 0.0333, 0.0255, 0.5038], ["O", 0.1433, 0.398, 0.72], ["Mg", 0.8783, 0.1582, 0.6498], ["Mg", 0.1757, 0.246, 0.6909], ["Mg", 0.6793, 0.6501, 0.8085], ["Mg", 0.6137, 0.2317, 0.3137], ["O", 0.6289, 0.7956, 0.5323], ["O", 0.9563, 0.5881, 0.3242], ["Mg", 0.7583, 0.0122, 0.5207], ["N", 0.0585, 0.5949, 0.8085], ["Mg", 0.6697, 0.1665, 0.8069], ["O", 0.8814, 0.0211, 0.4649], ["Mg", 0.4764, 0.5987, 0.5301], ["O", 0.8811, 0.782, 0.2447], ["Mg", 0.9217, 0.3534, 0.5511], ["Mg", 0.9641, 0.9491, 0.2933], ["O", 0.7115, 0.5464, 0.7487], ["Mg", 0.5927, 0.6318, 0.3687], ["Mg", 0.2403, 0.1021, 0.5757], ["Mg", 0.9979, 0.4711, 0.4577], ["Mg", 0.1326, 0.7795, 0.3354], ["Mg", 0.8851, 0.6327, 0.3944], ["Mg", 0.5155, 0.3224, 0.3957], ["N", 0.2698, 0.9498, 0.8204], ["Mg", 0.0069, 0.187, 0.8293], ["Mg", 0.9581, 0.2096, 0.4322], ["Mg", 0.3367, 0.399, 0.8674], ["Mg", 0.2228, 0.339, 0.3085], ["Mg", 0.5527, 0.3433, 0.8424], ["N", 0.8683, 0.7262, 0.8502], ["H", 0.7327, 0.4541, 0.2223], ["H", 0.3111, 0.4182, 0.2161], ["H", 0.004, 0.5144, 0.1831], ["H", 0.1141, 0.5666, 0.2296], ["H", 0.9302, 0.1128, 0.9275], ["H", 0.6133, 0.224, 0.917], ["H", 0.5566, 0.7412, 0.8817], ["H", 0.3738, 0.6163, 0.9288]]}, "definitions": "The barrier for holes is the channel's valence edge less the insulator's, and that for electrons is the insulator's conduction edge less the channel's. By our own rule, the glass's valence edge passes over one filled level for every 20 anions, which in oxides usually puts it 0.2 to 0.7 eV under the highest, and with nitrogen can put it further. Its conduction edge passes over up to as many empty levels that are spread over fewer than ten atoms.", "run_times": ["r²SCAN and HSE06 on the channel in our DFT code, 2 runs (3 to 12 atoms): 22 to 28 s each on 16 vCPUs (AMD EPYC, Intel Xeon).", "melt, quench and vibrations of the glass with PET-MAD, 6 runs (133 atoms): 2,557 to 3,021 s each on 4 vCPUs (AMD EPYC).", "r²SCAN relaxation of the glass in our DFT code, 6 runs (133 atoms): 213 to 528 s each on 16 vCPUs (AMD EPYC).", "levels of the glass in our DFT code, once with HSE06 and twice with dielectric-dependent PBE0, 6 runs (133 atoms): 305 to 602 s each on 16 vCPUs (AMD EPYC).", "melt and quench of the film with PET-MAD, 16 runs (160 atoms): 2,472 to 3,070 s each on 4 vCPUs (AMD EPYC).", "relaxation of the sheet on the film with PET-MAD and D3, 16 runs (196 atoms): 416 to 879 s each on 4 vCPUs (AMD EPYC).", "r²SCAN+rVV10 relaxation of the stack in our DFT code, 16 runs (196 atoms): 78 to 167 s each on 16 vCPUs (AMD EPYC, Intel Xeon)."]}